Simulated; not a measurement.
{"material": "amorphous Ta₈₀Si₂₀", "nominal_atomic_percent": {"Si": 20.0, "Ta": 80.0}, "how_its_cells_were_made": "The learned potential PET-MAD-S 1.6 cooled 6 melts of about 100 atoms (starting temperature 3300 to 3500 K) at 36 to 39 K/ps, with its pressure corrected to DFT's, to 45% of their starting temperature, and then to 300 K in a few ps. VASP, in r²SCAN at one k-point, without spin, then relaxed each glass's atoms and volume at 0 K. So fast a quench leaves more disorder than a real glass has, and the composition may really crystallise or unmix.", "cell": "Number 2 of 6. One cell's values scatter about the glass's.", "atoms_in_the_cell": {"Si": 20, "Ta": 80}, "structure": {"method": "A learned potential's quench, relaxed in r²SCAN by VASP.", "cubic_cell_side_angstrom": 12.035, "positions_angstrom": {"Si": [[9.27, 9.42, 6.52], [3.45, 5.31, 0.58], [7.1, 7.35, 11.13], [0.55, 5.76, 4.98], [9.37, 8.36, 2.84], [4.68, 0.18, 11.82], [7.01, 0.36, 2.89], [2.8, 4.99, 10.04], [8.94, 3.61, 8.38], [0.79, 4.58, 11.69], [9.68, 6.93, 10.29], [0.48, 2.66, 6.99], [8.38, 3.49, 4.49], [6.5, 3.3, 12.03], [6.15, 3.52, 3.63], [7.72, 7.6, 4.39], [1.32, 9.83, 11.84], [1.04, 11.01, 3.27], [9.76, 1.16, 1.0], [11.02, 6.25, 2.79]], "Ta": [[4.68, 7.82, 0.02], [10.48, 7.41, 5.09], [1.88, 7.32, 11.86], [2.77, 1.01, 3.58], [5.39, 5.43, 10.54], [1.27, 2.95, 9.5], [3.72, 7.11, 2.58], [8.36, 9.15, 9.38], [9.13, 8.42, 0.3], [8.2, 0.98, 8.3], [2.15, 4.75, 7.33], [0.02, 1.53, 2.56], [6.86, 8.09, 2.0], [3.98, 2.87, 11.46], [10.62, 4.44, 10.26], [2.78, 1.39, 6.59], [4.1, 3.28, 8.45], [4.36, 3.3, 5.53], [2.51, 10.58, 5.5], [3.77, 4.16, 2.93], [5.35, 10.66, 1.96], [3.1, 5.98, 5.0], [1.22, 9.36, 8.94], [11.19, 6.49, 0.24], [1.49, 8.28, 4.25], [3.39, 0.68, 9.57], [9.94, 2.51, 6.25], [7.74, 10.27, 4.33], [0.56, 11.77, 10.36], [11.21, 4.92, 7.2], [4.99, 11.79, 4.85], [10.68, 3.89, 1.25], [5.45, 1.06, 7.41], [1.13, 7.37, 6.91], [3.92, 10.56, 7.91], [9.46, 11.59, 10.96], [5.74, 8.39, 9.17], [5.29, 5.73, 7.48], [6.85, 10.66, 6.98], [7.2, 7.85, 6.8], [9.69, 11.86, 6.16], [11.18, 9.03, 10.75], [10.82, 1.7, 8.87], [2.3, 0.16, 0.81], [6.73, 9.9, 11.68], [5.83, 5.92, 4.57], [5.06, 1.81, 1.94], [8.56, 5.65, 2.88], [11.8, 1.91, 11.67], [7.8, 5.98, 8.88], [3.22, 7.44, 9.21], [8.03, 2.89, 2.01], [9.54, 1.02, 3.61], [10.66, 10.35, 3.88], [11.5, 11.2, 0.98], [7.31, 1.18, 5.32], [6.11, 11.52, 9.63], [5.92, 5.3, 1.49], [8.34, 5.24, 11.95], [7.16, 0.71, 0.2], [6.5, 3.01, 9.52], [0.85, 0.03, 7.7], [0.05, 8.62, 1.9], [5.09, 8.9, 4.24], [10.53, 10.71, 8.53], [8.63, 10.71, 1.7], [3.67, 10.04, 10.79], [1.95, 2.9, 1.31], [10.86, 4.0, 4.07], [0.53, 6.28, 9.57], [4.04, 8.12, 6.64], [1.33, 5.49, 2.27], [8.6, 5.56, 6.0], [6.91, 3.54, 6.74], [1.56, 3.4, 4.62], [11.91, 9.77, 6.22], [10.5, 7.64, 7.95], [0.23, 0.73, 5.13], [8.88, 2.53, 11.01], [2.78, 9.63, 1.94]]}}, "density": {"method": "The volume that VASP's r²SCAN gave after the learned potential's quench.", "known_error": "Against 31 measured amorphous metals it was 3% high on average, and its root-mean-square error in a change was 9%.", "g_per_cm3": 14.3}, "resistivity": {"method": "Calculated by the Kubo–Greenwood formula, in r²SCAN without spin, by our plane-wave PAW DFT code, at 500 eV on a shifted 3×3×3 mesh. The formula's delta function is broadened to a half-width of 0.1 eV at 1/e of its height. The conductivity is averaged over the axes. The structure is VASP's relaxed one, with no thermal motion, so the temperature enters only by the Fermi function. Spin–orbit coupling, localisation beyond the cell, and a real sample's impurities, voids and surfaces are left out.", "known_error": "It narrowly missed our bar on 93 measured amorphous metals with under 40% of Mn, Fe and Co. It was about 10% low on average, and the root-mean-square error of the logarithm was 26% (32% among films), against 53% for one constant. By a split made afterwards, the 71 that are based on transition metals give 21% against 28%, with 83% of clearly different pairs in the right order, where our bar is 85%. All ten that measure over 300 µΩ cm came out at 0.4 to 0.7 of that. Only one of the 93 held nitrogen, and none was a boride or phosphide of an early transition metal.", "at_300_k_microohm_cm": 187.0, "at_other_broadenings_microohm_cm": {"0.05 eV": 178.0, "0.2 eV": 178.0, "0.4 eV": 169.0}, "notes_on_the_results": {"cautions": ["Among the checked alloys that were calculated at 100 to 200 µΩ cm, one constant did as well as this method (22%), so a small difference from another such alloy may not be real."]}}, "density_of_states": {"method": "Our sums over the same levels, in r²SCAN without spin, by our plane-wave PAW DFT code, each broadened by exp(−x²/s²) with s = 0.15 eV, and counting both spins.", "known_error": "It wasn't checked against measurements. A measured Sommerfeld coefficient is larger than the bare one, by the electrons' coupling to vibrations and spins.", "at_the_fermi_level_per_ev_and_atom": 0.67}, "run_times": ["r²SCAN ground state and Kubo–Greenwood sums in our DFT code (100 atoms): 292 s on 16 vCPUs (AMD EPYC)."]}